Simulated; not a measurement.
{"formula": "Ti4CoRh3", "space_group": "P4/mmm", "property": "optical response and colour of a metal", "method": {"name": "r²SCAN", "program": "dft", "known_error": "In our tests on 21 metals, its reflectance near 633 nm missed the measured one by 4 percentage points in the median, but by 19 to 28 in copper, TiN and AuAl₂, and in an earlier test by 38 in VN."}, "notes": ["The spectrum is that of independent particles, without local fields or spin–orbit coupling. The free electrons' damping isn't calculated, but taken as 0.1 eV. The transitions between bands are smeared by 0.1 eV, and their lifetimes, which would smooth peaks and dips, are left out.", "A reflectance is a flat surface's at normal incidence, and the colour is that of its mirror reflection in daylight. They and ε are means over polarisations. The film is free-standing and has that mean ε, and the sunlight is AM1.5G. The sphere is far smaller than the wavelength, and a value for a range is a mean over photon energy. The dip is the lowest clear local minimum from 390 to 750 nm, and its place is only rough.", "These are the figures of the magnetic order that is given, and can change much with that order. The plasma energy and colour can be far off if the moments are false.", "The lowest plasmon is taken as the first energy at which ε₁ rises through zero with an ε₂ under 2, or under 5 if that zero is sharp. The strongest peak of energy loss can lie far higher. Over 8 eV ε₁ often grazes zero, so the plasmon can be many eV wide, and another zero could have counted. Its energy hasn't been tested against measurement.", "The remaining notes are on the crystal's structure and ground state.", "r²SCAN puts the magnetic metals Cr, Fe and Co too low in energy beside many of their compounds, so one that has been made can seem unstable, most of all where that element is among its competing phases.", "r²SCAN can give a metal moments that are too large, or that the real one lacks, and can choose the wrong order."], "structure": {"cell": {"a": 2.976, "c": 12.991}, "sites": [["Ti", "2g", 0, 0, 0.1153], ["Ti", "2g", 0, 0, 0.371], ["Co", "1c", 0.5, 0.5, 0], ["Rh", "1d", 0.5, 0.5, 0.5], ["Rh", "2h", 0.5, 0.5, 0.2403]], "relaxed_in": "r²SCAN", "starting_structure": "a calculated one from the Alexandria database"}, "values": {"unscreened_plasma_energy_of_free_electrons_eV": 4.01, "least_unscreened_plasma_energy_over_polarisations_eV": 2.96, "polarisation_of_plasmon_and_onset": "across c", "lowest_plasmon_eV": 11.8, "interband_onset_eV": null, "reflectance_percent": {"450 nm": 48, "550 nm": 45, "633 nm": 47, "650 nm": 48}, "permittivity_at_633_nm": {"ε1": 2.7, "ε2": 16}, "dip_in_reflectance": {"wavelength_nm": 550, "reflectance_percent": 45}, "interband_ε2": {"0.5 eV": 94, "0.75 eV": 48, "1 eV": 34, "1.25 eV": 30, "1.5 eV": 25, "2 eV": 16, "3 eV": 22, "5 eV": 12}, "colour_CIELAB": {"L*": 73, "a*": 3, "b*": -3, "C*": 4}, "sunlight_absorbed_by_an_opaque_piece_percent": 43, "daylight_through_a_10_nm_film_percent": 27, "width_of_hyperbolic_range_eV": 0.0, "absorption_of_a_small_sphere_in_water_um2_per_um3": {"400 to 700 nm": 11, "700 to 1350 nm": 5.5}, "mean_interband_ε2_from_800_to_2500_nm": 42}, "ground_state": {"method": "r²SCAN", "program": "dft", "energy_above_hull_meV_per_atom": 16, "magnetic_order": "ferromagnetic"}, "notes_on_the_results": {"notes": ["The free electrons' plasma energy is 4.01 eV (4.4 across c and 3.0 along c). The plasmon is given for light polarised across c, where the crystal conducts best. That polarisation's ε₁ first rises through zero at 0.95 eV, but with an ε₂ of 36 that is too damped to count as a plasmon. The lowest zero that is sharp, or has little loss, is the plasmon at 11.80 eV.", "Up to 8 eV, the mean ε₂ of the transitions between bands has a local peak of 25 at 3.6 eV. For light polarised across c, the ε₂ of the transitions between bands is already over 1 at 0.3 eV, the lowest energy that is looked at, so no onset is given. A clear window, in which it stays under 1 just above the plasmon, is looked for only where the plasmon lies under 5 eV.", "At 633 nm, by axis, ε is 2.8 + 19i across c and 2.6 + 11i along c. Depending on the polarisation, it reflects 51% across c and 40% along c, a contrast of 10 points by the unrounded values.", "The absorption of a small sphere of it in water has no strong, clear peak between 0.5 and 5 eV, but rises to 39 μm² per μm³ by 5 eV. The sphere's plasmon needs ε₁ near −3.5 and a small ε₂.", "From 0.96 eV to 1.31 eV, ε₁ is negative for one polarisation and positive for another, and that is the widest of several such stretches. But to count as hyperbolic it has to be larger in size than ε₂ in both, and no such range is 0.05 eV wide. Within that stretch it comes nearest at 1.16 eV, where ε is 2.7 + 36i across c and −21 + 24i along c."]}, "run_times": {"this_property": ["r²SCAN single point with independent-particle optics (8 atoms, 1,024 k-points, 512-point k-mesh for the optics, 136 bands, k·p interpolation between the k-points, spin-polarised): 7.8 min on 4 vCPUs (AMD EPYC)."]}}